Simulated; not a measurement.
{"formula": "Ti7As4", "space_group": "C2/m", "property": "relaxed structure and formation energy", "method": {"name": "r²SCAN", "program": "dft", "known_error": "On compounds other than oxides and halides in our tests, it missed measured formation enthalpies by 0.06 eV per atom and volumes by 1.6% on average. Its competing phases and elements may have used any of our builds. Put on one zero, their energies agreed within 0.13 meV per atom in nine of ten, but about one magnetic run in fifty ended in another state."}, "notes": ["A learned potential took the relaxation's first steps, and DFT finished it. No distortion of lower symmetry was looked for, except any that an order of spins or orbitals brings, so the crystal may be unstable against one.", "The hull is built from a list of measured and predicted phases of these elements, in the same method. Most of those were relaxed by a learned potential and then loosely by DFT, which in a few left the potential's cell as it was.", "In our tests the cohesive energies of 22 transition metals missed by 0.4 eV per atom on average, and a compound carries its elements' errors in proportion.", "The states at the Fermi level are averaged over about 0.1 eV.", "A label such as Ti1 counts that element's sites, in the structure's order.", "The formation energy is relative to ω-Ti (lower in r²SCAN than its usual form) and black As (not its usual form).", "Our list of phases has no other structure of this formula, so none was compared."], "caution": "Some of these results are doubtful; see the notes after them.", "values": {"formation_energy_eV_per_atom": -0.983, "energy_above_hull_meV_per_atom": 6, "cohesive_energy_eV_per_atom": 5.01, "band_gap_eV": 0.0, "states_at_fermi_level_per_eV_per_atom": 0.64, "unenhanced_sommerfeld_coefficient_mJ_per_K2_per_mol_of_atoms": 1.52, "density_g_per_cm3": 5.93, "volume_Å3_per_atom": 16.16, "magnetic_order": "antiferromagnetic", "kind_of_order_is_decided_in_this_method": false, "net_moment_μB_per_formula_unit": 0.0, "dimensions_of_bonding": 3, "is_polar": false, "nearest_neighbours_Å": {"Ti–As": 2.5}, "neighbours": {"Ti1": "4 As (2 at 2.52 and 2 at 2.72 Å) and 10 Ti (4 at 2.93, 4 at 3.14 and 2 at 3.50 Å)", "Ti2": "4 As (2 at 2.55 and 2 at 2.69 Å) and 10 Ti (4 at 2.82, 4 at 3.18 and 2 at 3.50 Å)", "Ti3": "5 As (1 at 2.55 and 4 at 2.60 Å) and 10 Ti (2 at 2.82 and 8 at 3.17 to 3.50 Å)", "Ti4": "5 As (2 at 2.62, 2 at 2.66 and 1 at 2.79 Å) and 12 Ti at 2.99 to 3.50 Å", "Ti5": "4 As (3 at 2.53 and 1 at 2.70 Å) and 10 Ti at 2.85 to 3.50 Å", "Ti6": "5 As (1 at 2.50, 2 at 2.60 and 2 at 2.63 Å) and 10 Ti at 2.85 to 3.50 Å", "Ti7": "5 As (2 at 2.60, 2 at 2.61 and 1 at 2.86 Å) and 11 Ti at 3.12 to 3.57 Å", "Ti8": "5 As (2 at 2.63, 2 at 2.66 and 1 at 3.03 Å) and 11 Ti at 2.89 to 3.57 Å", "As1": "7 Ti at 2.50 to 2.63 Å", "As2 and As4": "9 Ti at 2.53 to 3.03 Å", "As3": "8 Ti at 2.53 to 2.63 Å"}, "lowest_mixture_of_other_formulas": [{"formula": "Ti12As7", "space_group": "P-6", "share_of_atoms": 0.864, "formation_energy_eV_per_atom": -0.997, "structure_is_from": "our own calculations"}, {"formula": "Ti2As", "space_group": "Pnma", "share_of_atoms": 0.136, "formation_energy_eV_per_atom": -0.938, "structure_is_from": "OQMD"}], "energy_above_that_mixture_meV_per_atom": 6}, "structure": {"cell": {"a": 15.097, "b": 3.497, "c": 13.923, "beta": 104.61}, "sites": [["Ti", "2a", 0, 0, 0], ["Ti", "2d", 0, 0.5, 0.5], ["Ti", "4i", 0.0027, 0, 0.6594], ["Ti", "4i", 0.182, 0, 0.5426], ["Ti", "4i", 0.1968, 0, 0.3058], ["Ti", "4i", 0.2073, 0, 0.7942], ["Ti", "4i", 0.3379, 0, 0.0338], ["Ti", "4i", 0.4283, 0, 0.8288], ["As", "4i", 0.0614, 0, 0.8476], ["As", "4i", 0.1775, 0, 0.1078], ["As", "4i", 0.3698, 0, 0.3421], ["As", "4i", 0.3724, 0, 0.604]], "relaxed_in": "r²SCAN", "before_relaxation": {"source": "a guess, made by putting other elements into another crystal's structure, and relaxing or resizing it with learned potentials", "space_group": "C2/m", "cell": {"a": 15.087, "b": 3.501, "c": 13.904, "beta": 104.43}, "sites": [["Ti", "2a", 0, 0, 0], ["Ti", "2d", 0, 0.5, 0.5], ["Ti", "4i", 0.002, 0, 0.6588], ["Ti", "4i", 0.1806, 0, 0.5424], ["Ti", "4i", 0.1979, 0, 0.3062], ["Ti", "4i", 0.2077, 0, 0.7955], ["Ti", "4i", 0.3367, 0, 0.0347], ["Ti", "4i", 0.4269, 0, 0.826], ["As", "4i", 0.0604, 0, 0.8468], ["As", "4i", 0.1775, 0, 0.1082], ["As", "4i", 0.3702, 0, 0.3406], ["As", "4i", 0.3724, 0, 0.6049]]}}, "notes_on_the_results": {"notes": ["Through its 4 to 5 As, each Ti shares a face with 0 to 1 Ti, edges with 8 to 12 Ti, and corners with 12 to 15 Ti (Ti–As–Ti 88 to 145°).", "The relaxed crystal is itself among the listed phases, one built by analogy with a form of Ti₇P₄.", "The magnetic order is undecided, since the lowest states are too close to rank with confidence. DFT often gives a metal weak moments that the real one lacks, so this one's may not be real."]}, "run_times": {"relaxation_and_ground_state": ["The learned potential PET-MAD, first guess at the structure, which DFT may not use (22 atoms): 13 s on 4 vCPUs (Intel Xeon).", "r²SCAN single point, 21 runs: from 7 s (22 atoms, 90 k-points, light settings) to 9.7 min (88 atoms, 36 k-points, spin-polarised, light settings) on 16 vCPUs, summing to 41 min.", "r²SCAN relaxation (22 atoms, 144 k-points, spin-polarised, 5 steps): 57 s on 16 vCPUs (AMD EPYC).", "r²SCAN single point with band energies (44 atoms, 160 k-points, bands at 124 k-points, spin-polarised): 5.0 min on 16 vCPUs (AMD EPYC).", "Together these used 13 vCPU-hours."]}}